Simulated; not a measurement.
{"material": "amorphous Ho₂Si₂O₇ on Si", "family": "amorphous insulators on silicon, germanium and other cubic channels", "design": {"channel": "Si", "host": "Si", "guest": "Ho", "share": 0.5, "nitrogen": 0}, "what": "one periodic stack of amorphous Ho₂Si₂O₇ and Si(001), with two interfaces", "formula": "Ho22O93Si110", "method": "A stack is periodic, with two abrupt interfaces on Si(001), and has no native oxide, interlayer, hydrogen or fixed charge. The insulator has just enough extra anions to take the electrons of the faces' cut bonds. The insulator was melted and quenched between the faces by the learned potential PET-MAD, with every mass set to 25 u, under restraints that keep the channel whole, its back bonds free of anions, the anions apart and the film unpolarised. Then r²SCAN relaxed it for up to about eight steps at one k-point, with the channel's inner planes held, and lined up the two sides by the potentials at their atoms. The insulator's edges are medians over 6 cells of the glass alone, which PET-MAD quenched and r²SCAN relaxed. They are from PBE0 with 1/ε∞ of exact exchange, in one snapshot of PET-MAD's zero-point and 300 K vibrations. The channel's edges are HSE06's at r²SCAN's lattice, with the valence edge raised as spin–orbit coupling raises r²SCAN's. The code is our DFT code, but for the channel's lattice and spin–orbit shift and the glass's ε∞, which are VASP's.", "check_against_measurements": {"summary": "This method failed its check, against internal photoemission from one group on 12 channels and photoemission from seven groups on silicon. Between channels, a change in the insulator's conduction edge over the channel's valence edge was 0.68 eV off (root mean square), where 0.5 was allowed and predicting no change gives 0.70. A change of insulator was 0.69 eV off for electrons, against 0.64, and 0.87 for holes, against 0.92. Without silica, both were about twice as far off as predicting no change. Against internal photoemission, the conduction edges of insulators other than silica lay 0.5 eV too low on silicon, on average, and 0.5 eV too high on germanium. Barriers for holes were 0.7 eV too high on average, and Al₂O₃'s and HfO₂'s on silicon 0.9 to 2.3 eV too high. Nine of the alloy channels weren't compared, SiGe among them. The channel's gap, which the barrier for electrons subtracts, is unchecked, as are the density, the permittivity and the bonds.", "properties": {}}, "known_limit": "Where our DFT code holds a lanthanide's 4f shell in the core, it uses pslibrary's PAW files with an added f projector. That projector was set by agreement with VASP, so a repeat in VASP isn't wholly independent.", "caveats": ["The potential feels no long-range field, and it sets where the ions near the interface end up, and so the interface's dipole. Melting eight pairs again in r²SCAN moved their mean barriers by up to 0.7 eV, and the standard errors leave that out.", "A stack has a gap if r²SCAN gives it over 0.3 eV at its one k-point. The others are averaged in, and the mean is unsound if they are the majority.", "The learned potential treated Ho as Y. DFT has Ho with its 4f shell in the core, so the edges leave out any 4f levels.", "By our own rule, a cell is partly crystallised if its cations' strongest Bragg peak is over half a perfect crystal's. Glassy ones have 0.15 to 0.4 of it, and some lie between.", "The hybrid's gaps of these glasses can miss those of real films by about 2 eV either way. Silica's is 9.9 eV against a measured 8.9 (Afanas'ev and Stesmans, 2000)."], "against_photoemission": "This very pair wasn't compared. In the check's Si₀.₆Hf₀.₄O₂ on Si, the insulator's conduction edge over the channel's valence edge is 0.28 eV above one group's measured value, and the barrier for holes is 1.22 eV above one group's measured value. In the check's SiO₂ on Si, the insulator's conduction edge over the channel's valence edge is 0.11 eV below the median of 3 series of measurements (whose values span 0.2 eV), and the barrier for holes is 1.13 eV above the median of 5 series of measurements (whose values span 0.5 eV). This design may miss by another amount.", "this_stack": {"electron_barrier_ev": 2.431, "hole_barrier_ev": 3.752, "r2scan_gap_at_one_k_point_ev": 0.569}, "mean_of_all_stacks": {"electron_barrier_ev": 2.072, "hole_barrier_ev": 4.111, "percent_with_a_gap": 100.0}, "partly_crystallised": false, "strongest_bragg_peak_of_the_cations": 0.197, "mean_atom_of_the_channel_faces": {"bonds_to_insulator_anions": 1.938, "bonds_to_insulator_cations": 0.0, "bonds_along_the_face": 0.0, "share_with_under_four_bonds": 0.062}, "largest_force_left_ev_angstrom": 0.053, "quench_ps": 13.8, "structure_from_learned_potential": {"lattice_angstrom": [[10.88, 0.0, 0.0], [0.0, 10.88, 0.0], [0.0, 0.0, 32.803]], "sites_fractional": [["Si", 0.0279, 0.0062, 0.4197], ["Si", 0.2358, 0.2175, 0.4138], ["Si", 0.0394, 0.511, 0.4166], ["Si", 0.2351, 0.7335, 0.4159], ["Si", 0.5265, 0.0317, 0.4165], ["Si", 0.7296, 0.2296, 0.4012], ["Si", 0.5126, 0.5216, 0.4133], ["Si", 0.7317, 0.7191, 0.4207], ["Si", 0.1358, 0.3707, 0.3725], ["Si", 0.3789, 0.1181, 0.3723], ["Si", 0.1267, 0.8725, 0.3734], ["Si", 0.3728, 0.6279, 0.3722], ["Si", 0.622, 0.3844, 0.3707], ["Si", 0.8873, 0.1149, 0.3746], ["Si", 0.6309, 0.8733, 0.3789], ["Si", 0.8809, 0.6191, 0.3782], ["Si", 0.001, 0.2516, 0.3323], ["Si", 0.2505, 0.9962, 0.3314], ["Si", 0.9967, 0.7487, 0.3334], ["Si", 0.2535, 0.4992, 0.3308], ["Si", 0.4978, 0.25, 0.3313], ["Si", 0.7498, 0.9972, 0.3335], ["Si", 0.5023, 0.7556, 0.3333], ["Si", 0.7566, 0.5046, 0.332], ["Si", 0.125, 0.125, 0.2902], ["Si", 0.375, 0.375, 0.2902], ["Si", 0.125, 0.625, 0.2902], ["Si", 0.375, 0.875, 0.2902], ["Si", 0.625, 0.125, 0.2902], ["Si", 0.875, 0.375, 0.2902], ["Si", 0.625, 0.625, 0.2902], ["Si", 0.875, 0.875, 0.2902], ["Si", 0.0, 0.0, 0.2488], ["Si", 0.25, 0.25, 0.2488], ["Si", 0.0, 0.5, 0.2488], ["Si", 0.25, 0.75, 0.2488], ["Si", 0.5, 0.0, 0.2488], ["Si", 0.75, 0.25, 0.2488], ["Si", 0.5, 0.5, 0.2488], ["Si", 0.75, 0.75, 0.2488], ["Si", 0.125, 0.375, 0.2073], ["Si", 0.375, 0.125, 0.2073], ["Si", 0.125, 0.875, 0.2073], ["Si", 0.375, 0.625, 0.2073], ["Si", 0.625, 0.375, 0.2073], ["Si", 0.875, 0.125, 0.2073], ["Si", 0.625, 0.875, 0.2073], ["Si", 0.875, 0.625, 0.2073], ["Si", 0.0, 0.25, 0.1658], ["Si", 0.25, 0.0, 0.1658], ["Si", 0.0, 0.75, 0.1658], ["Si", 0.25, 0.5, 0.1658], ["Si", 0.5, 0.25, 0.1658], ["Si", 0.75, 0.0, 0.1658], ["Si", 0.5, 0.75, 0.1658], ["Si", 0.75, 0.5, 0.1658], ["Si", 0.125, 0.125, 0.1244], ["Si", 0.375, 0.375, 0.1244], ["Si", 0.125, 0.625, 0.1244], ["Si", 0.375, 0.875, 0.1244], ["Si", 0.625, 0.125, 0.1244], ["Si", 0.875, 0.375, 0.1244], ["Si", 0.625, 0.625, 0.1244], ["Si", 0.875, 0.875, 0.1244], ["Si", 0.0077, 0.9969, 0.0826], ["Si", 0.2475, 0.2482, 0.0824], ["Si", 0.0002, 0.502, 0.0816], ["Si", 0.2543, 0.7415, 0.0803], ["Si", 0.5016, 0.0007, 0.0839], ["Si", 0.7463, 0.2516, 0.0837], ["Si", 0.5014, 0.4999, 0.0814], ["Si", 0.7506, 0.7471, 0.0824], ["Si", 0.1216, 0.3717, 0.0399], ["Si", 0.3751, 0.1203, 0.0426], ["Si", 0.1258, 0.8638, 0.0393], ["Si", 0.3849, 0.6197, 0.0352], ["Si", 0.6198, 0.3691, 0.04], ["Si", 0.8835, 0.1345, 0.0457], ["Si", 0.6269, 0.878, 0.0427], ["Si", 0.8725, 0.6229, 0.0388], ["Si", 0.9681, 0.2733, 0.9976], ["Si", 0.2743, 0.9716, 0.0026], ["Si", 0.9693, 0.7744, 0.9967], ["Si", 0.2674, 0.4693, 0.9985], ["Si", 0.4743, 0.26, 0.9982], ["Si", 0.775, 0.9956, 0.0084], ["Si", 0.4941, 0.7785, 0.9964], ["Si", 0.7597, 0.4786, 0.9997], ["O", 0.2239, 0.0362, 0.9628], ["O", 0.1449, 0.6106, 0.8811], ["O", 0.373, 0.4884, 0.7482], ["O", 0.0505, 0.939, 0.8177], ["O", 0.5877, 0.8305, 0.5495], ["O", 0.1236, 0.1219, 0.4275], ["O", 0.5823, 0.3938, 0.7321], ["Ho", 0.9225, 0.8044, 0.5066], ["O", 0.6169, 0.7633, 0.8754], ["Si", 0.9593, 0.7454, 0.7276], ["O", 0.582, 0.9901, 0.913], ["Si", 0.6378, 0.1185, 0.9333], ["Ho", 0.4519, 0.8396, 0.4976], ["O", 0.1611, 0.4269, 0.7874], ["O", 0.389, 0.8229, 0.7458], ["O", 0.6548, 0.3608, 0.591], ["Ho", 0.7719, 0.3069, 0.7042], ["O", 0.0118, 0.429, 0.4557], ["O", 0.5595, 0.7647, 0.9505], ["Si", 0.3979, 0.3676, 0.8763], ["O", 0.1328, 0.6265, 0.4279], ["Ho", 0.3086, 0.1831, 0.6694], ["Si", 0.4197, 0.5142, 0.4995], ["O", 0.5035, 0.417, 0.5278], ["O", 0.1194, 0.3766, 0.8969], ["O", 0.4604, 0.5102, 0.5997], ["Si", 0.2259, 0.5208, 0.756], ["O", 0.3518, 0.8936, 0.55], ["Ho", 0.7046, 0.1392, 0.8299], ["Si", 0.65, 0.0328, 0.6753], ["O", 0.1138, 0.1257, 0.6623], ["O", 0.2149, 0.6188, 0.5806], ["O", 0.1536, 0.4853, 0.7111], ["O", 0.4532, 0.457, 0.454], ["O", 0.3855, 0.3776, 0.6753], ["O", 0.6169, 0.1447, 0.536], ["Ho", 0.6219, 0.562, 0.9022], ["Si", 0.9513, 0.2646, 0.7822], ["Ho", 0.0568, 0.5619, 0.8252], ["Si", 0.0369, 0.0816, 0.5549], ["Ho", 0.7197, 0.1803, 0.5867], ["O", 0.5198, 0.9419, 0.679], ["O", 0.6486, 0.5685, 0.8296], ["O", 0.8724, 0.191, 0.6628], ["O", 0.6238, 0.175, 0.6844], ["Ho", 0.1837, 0.828, 0.5692], ["O", 0.9533, 0.7539, 0.6789], ["Ho", 0.7567, 0.7555, 0.8199], ["Si", 0.9782, 0.1162, 0.6402], ["O", 0.9975, 0.932, 0.8982], ["Ho", 0.2208, 0.8703, 0.7803], ["O", 0.864, 0.3771, 0.984], ["O", 0.504, 0.0338, 0.749], ["O", 0.7745, 0.7605, 0.465], ["O", 0.4627, 0.6488, 0.5052], ["O", 0.1716, 0.0727, 0.5781], ["Si", 0.2903, 0.167, 0.5818], ["Si", 0.1554, 0.5672, 0.5379], ["Ho", 0.2, 0.1921, 0.9282], ["O", 0.3544, 0.3849, 0.8289], ["O", 0.3572, 0.3509, 0.9822], ["O", 0.2525, 0.2855, 0.6108], ["O", 0.6587, 0.5866, 0.5597], ["O", 0.189, 0.5234, 0.9596], ["O", 0.4758, 0.0179, 0.4627], ["Si", 0.5739, 0.4686, 0.5715], ["O", 0.0069, 0.2214, 0.9528], ["Ho", 0.8918, 0.9903, 0.7639], ["O", 0.6728, 0.0111, 0.6255], ["O", 0.9698, 0.9658, 0.6388], ["O", 0.8779, 0.8929, 0.9976], ["Si", 0.4296, 0.1383, 0.7734], ["O", 0.6877, 0.534, 0.9616], ["Ho", 0.8106, 0.8392, 0.6396], ["O", 0.727, 0.3498, 0.8146], ["O", 0.8972, 0.1105, 0.8537], ["Si", 0.4291, 0.9386, 0.7193], ["Si", 0.9983, 0.4795, 0.7156], ["Ho", 0.1983, 0.244, 0.822], ["O", 0.6328, 0.7542, 0.6205], ["O", 0.6186, 0.6197, 0.4264], ["O", 0.7119, 0.1931, 0.8988], ["O", 0.0113, 0.9366, 0.5487], ["O", 0.8048, 0.4626, 0.8816], ["O", 0.0691, 0.854, 0.7365], ["Si", 0.1928, 0.5037, 0.9099], ["Si", 0.916, 0.8106, 0.9085], ["O", 0.3795, 0.8716, 0.989], ["Si", 0.4399, 0.3795, 0.7202], ["O", 0.0584, 0.1642, 0.7765], ["O", 0.0287, 0.1666, 0.5165], ["O", 0.9813, 0.7424, 0.9479], ["O", 0.387, 0.0962, 0.6127], ["Ho", 0.2913, 0.4787, 0.6222], ["O", 0.2043, 0.6542, 0.7787], ["O", 0.5252, 0.2045, 0.8035], ["O", 0.8967, 0.7332, 0.8672], ["O", 0.2702, 0.5023, 0.5086], ["O", 0.8662, 0.5661, 0.8087], ["O", 0.9034, 0.4605, 0.6799], ["O", 0.2931, 0.2645, 0.4562], ["O", 0.8507, 0.7897, 0.7575], ["O", 0.3051, 0.7974, 0.4525], ["O", 0.7615, 0.9631, 0.6985], ["Ho", 0.1298, 0.322, 0.4969], ["O", 0.2982, 0.0029, 0.705], ["O", 0.5427, 0.3956, 0.8758], ["O", 0.1218, 0.1203, 0.8709], ["O", 0.3422, 0.4804, 0.9038], ["O", 0.2664, 0.8405, 0.6301], ["O", 0.3256, 0.2104, 0.537], ["O", 0.8241, 0.1872, 0.7689], ["O", 0.8183, 0.7723, 0.5701], ["Ho", 0.913, 0.286, 0.8932], ["O", 0.3472, 0.2341, 0.8873], ["Si", 0.7743, 0.4784, 0.8332], ["Ho", 0.1378, 0.9091, 0.6719], ["Ho", 0.5357, 0.4144, 0.8022], ["Si", 0.6735, 0.7302, 0.5725], ["O", 0.9755, 0.3328, 0.8266], ["O", 0.7787, 0.853, 0.9246], ["Ho", 0.482, 0.2093, 0.497], ["Si", 0.0159, 0.0191, 0.8585], ["O", 0.7292, 0.0746, 0.9692], ["O", 0.0908, 0.693, 0.5208], ["O", 0.5301, 0.1986, 0.9562], ["O", 0.9887, 0.6067, 0.7421], ["O", 0.3077, 0.0814, 0.7946], ["O", 0.7497, 0.9556, 0.8083], ["O", 0.3841, 0.2458, 0.7389], ["O", 0.978, 0.9353, 0.4583], ["Ho", 0.4729, 0.8993, 0.6049], ["O", 0.0758, 0.4471, 0.5449], ["Si", 0.6327, 0.8484, 0.9153], ["O", 0.9476, 0.3683, 0.7459], ["O", 0.9471, 0.1465, 0.5909], ["O", 0.6257, 0.1494, 0.4263]]}, "structure_after_r2scan": {"lattice_angstrom": [[10.88, 0.0, 0.0], [0.0, 10.88, 0.0], [0.0, 0.0, 32.803]], "sites_fractional": [["Si", 0.0271, 0.0048, 0.4188], ["Si", 0.2299, 0.2204, 0.414], ["Si", 0.0397, 0.5151, 0.4181], ["Si", 0.234, 0.738, 0.4154], ["Si", 0.5207, 0.0334, 0.4165], ["Si", 0.724, 0.2231, 0.3971], ["Si", 0.517, 0.52, 0.4111], ["Si", 0.7321, 0.7203, 0.4194], ["Si", 0.1319, 0.3728, 0.3736], ["Si", 0.375, 0.1212, 0.3727], ["Si", 0.1264, 0.8733, 0.3728], ["Si", 0.3732, 0.6288, 0.3731], ["Si", 0.6221, 0.3835, 0.3683], ["Si", 0.8887, 0.1149, 0.3742], ["Si", 0.6269, 0.8735, 0.3796], ["Si", 0.882, 0.6208, 0.3784], ["Si", 0.0014, 0.2526, 0.3321], ["Si", 0.2499, 0.997, 0.3311], ["Si", 0.9975, 0.7484, 0.3329], ["Si", 0.2529, 0.4991, 0.3315], ["Si", 0.4959, 0.2473, 0.3305], ["Si", 0.7472, 0.9966, 0.3336], ["Si", 0.5015, 0.755, 0.3331], ["Si", 0.7588, 0.5064, 0.3316], ["Si", 0.125, 0.125, 0.2902], ["Si", 0.375, 0.375, 0.2902], ["Si", 0.125, 0.625, 0.2902], ["Si", 0.375, 0.875, 0.2902], ["Si", 0.625, 0.125, 0.2902], ["Si", 0.875, 0.375, 0.2902], ["Si", 0.625, 0.625, 0.2902], ["Si", 0.875, 0.875, 0.2902], ["Si", 0.0, 0.0, 0.2488], ["Si", 0.25, 0.25, 0.2488], ["Si", 0.0, 0.5, 0.2488], ["Si", 0.25, 0.75, 0.2488], ["Si", 0.5, 0.0, 0.2488], ["Si", 0.75, 0.25, 0.2488], ["Si", 0.5, 0.5, 0.2488], ["Si", 0.75, 0.75, 0.2488], ["Si", 0.125, 0.375, 0.2073], ["Si", 0.375, 0.125, 0.2073], ["Si", 0.125, 0.875, 0.2073], ["Si", 0.375, 0.625, 0.2073], ["Si", 0.625, 0.375, 0.2073], ["Si", 0.875, 0.125, 0.2073], ["Si", 0.625, 0.875, 0.2073], ["Si", 0.875, 0.625, 0.2073], ["Si", 0.0, 0.25, 0.1658], ["Si", 0.25, 0.0, 0.1658], ["Si", 0.0, 0.75, 0.1658], ["Si", 0.25, 0.5, 0.1658], ["Si", 0.5, 0.25, 0.1658], ["Si", 0.75, 0.0, 0.1658], ["Si", 0.5, 0.75, 0.1658], ["Si", 0.75, 0.5, 0.1658], ["Si", 0.125, 0.125, 0.1244], ["Si", 0.375, 0.375, 0.1244], ["Si", 0.125, 0.625, 0.1244], ["Si", 0.375, 0.875, 0.1244], ["Si", 0.625, 0.125, 0.1244], ["Si", 0.875, 0.375, 0.1244], ["Si", 0.625, 0.625, 0.1244], ["Si", 0.875, 0.875, 0.1244], ["Si", 0.0062, 0.9986, 0.0827], ["Si", 0.2456, 0.25, 0.0827], ["Si", 0.9973, 0.5038, 0.0816], ["Si", 0.2521, 0.7442, 0.0805], ["Si", 0.5001, 0.0021, 0.0842], ["Si", 0.7447, 0.2529, 0.0839], ["Si", 0.4997, 0.5011, 0.0818], ["Si", 0.7482, 0.7492, 0.0825], ["Si", 0.1191, 0.3739, 0.0399], ["Si", 0.3717, 0.1211, 0.0432], ["Si", 0.1243, 0.8673, 0.0392], ["Si", 0.3827, 0.6224, 0.0358], ["Si", 0.6158, 0.3694, 0.0403], ["Si", 0.8818, 0.1367, 0.0457], ["Si", 0.6239, 0.8799, 0.0424], ["Si", 0.8671, 0.6239, 0.0388], ["Si", 0.9622, 0.2795, 0.9981], ["Si", 0.2698, 0.9779, 0.0019], ["Si", 0.966, 0.7759, 0.9988], ["Si", 0.2674, 0.4709, 0.9995], ["Si", 0.4708, 0.2588, 0.9992], ["Si", 0.773, 0.9973, 0.0087], ["Si", 0.4858, 0.7831, 0.9975], ["Si", 0.7509, 0.4813, 0.9997], ["O", 0.2197, 0.0496, 0.9629], ["O", 0.1614, 0.6361, 0.8828], ["O", 0.3436, 0.491, 0.7501], ["O", 0.0547, 0.9452, 0.826], ["O", 0.5655, 0.84, 0.55], ["O", 0.1237, 0.119, 0.427], ["O", 0.5562, 0.4061, 0.73], ["Ho", 0.9129, 0.8125, 0.5064], ["O", 0.6099, 0.7578, 0.8774], ["Si", 0.9369, 0.7615, 0.7306], ["O", 0.5769, 0.9858, 0.9148], ["Si", 0.6321, 0.115, 0.9343], ["Ho", 0.4352, 0.8534, 0.4978], ["O", 0.1398, 0.4234, 0.7943], ["O", 0.3401, 0.8299, 0.7395], ["O", 0.6445, 0.3687, 0.59], ["Ho", 0.7476, 0.3033, 0.7056], ["O", 0.0216, 0.4414, 0.4601], ["O", 0.5511, 0.7614, 0.952], ["Si", 0.395, 0.3693, 0.8752], ["O", 0.1309, 0.6328, 0.4272], ["Ho", 0.2816, 0.1979, 0.6676], ["Si", 0.4281, 0.5318, 0.495], ["O", 0.4974, 0.4322, 0.5262], ["O", 0.1191, 0.4055, 0.8914], ["O", 0.4426, 0.5033, 0.5993], ["Si", 0.1967, 0.5151, 0.7608], ["O", 0.3342, 0.9108, 0.5498], ["Ho", 0.6883, 0.142, 0.8305], ["Si", 0.6151, 0.0386, 0.6728], ["O", 0.085, 0.1434, 0.6616], ["O", 0.2409, 0.6587, 0.5768], ["O", 0.12, 0.4826, 0.7179], ["O", 0.4587, 0.4547, 0.4522], ["O", 0.3493, 0.3936, 0.6749], ["O", 0.6047, 0.1586, 0.5337], ["Ho", 0.6056, 0.5563, 0.9023], ["Si", 0.932, 0.2704, 0.7866], ["Ho", 0.0429, 0.5468, 0.8385], ["Si", 0.0211, 0.1009, 0.5525], ["Ho", 0.7035, 0.1884, 0.5855], ["O", 0.4823, 0.952, 0.6766], ["O", 0.6382, 0.5689, 0.8296], ["O", 0.8386, 0.1964, 0.6591], ["O", 0.597, 0.1786, 0.6867], ["Ho", 0.1648, 0.8553, 0.5705], ["O", 0.9325, 0.7827, 0.6822], ["Ho", 0.7515, 0.7548, 0.8244], ["Si", 0.953, 0.1295, 0.6381], ["O", 0.9857, 0.9381, 0.9045], ["Ho", 0.2016, 0.8457, 0.7852], ["O", 0.8562, 0.38, 0.9843], ["O", 0.4713, 0.03, 0.749], ["O", 0.7737, 0.7611, 0.4639], ["O", 0.4814, 0.6642, 0.4944], ["O", 0.156, 0.084, 0.5753], ["Si", 0.2759, 0.1764, 0.5806], ["Si", 0.1752, 0.5959, 0.5373], ["Ho", 0.1959, 0.2135, 0.9336], ["O", 0.3495, 0.3874, 0.8283], ["O", 0.354, 0.3502, 0.982], ["O", 0.2311, 0.2912, 0.6091], ["O", 0.6399, 0.5984, 0.5619], ["O", 0.1945, 0.524, 0.9592], ["O", 0.4695, 0.0273, 0.463], ["Si", 0.5603, 0.4753, 0.5717], ["O", 0.001, 0.2344, 0.9521], ["Ho", 0.9032, 0.997, 0.7818], ["O", 0.634, 0.0282, 0.6224], ["O", 0.9478, 0.9795, 0.6356], ["O", 0.8777, 0.8971, 0.997], ["Si", 0.4123, 0.1472, 0.772], ["O", 0.6779, 0.5304, 0.9606], ["Ho", 0.7902, 0.8535, 0.6405], ["O", 0.7156, 0.3542, 0.8124], ["O", 0.8906, 0.1078, 0.8536], ["Si", 0.3901, 0.9499, 0.7166], ["Si", 0.9661, 0.4828, 0.7191], ["Ho", 0.1882, 0.2479, 0.827], ["O", 0.6146, 0.7692, 0.6206], ["O", 0.6285, 0.6109, 0.4237], ["O", 0.7038, 0.19, 0.8989], ["O", 0.9906, 0.9578, 0.5451], ["O", 0.7905, 0.4609, 0.8822], ["O", 0.0536, 0.8602, 0.7422], ["Si", 0.2034, 0.5217, 0.9093], ["Si", 0.911, 0.8102, 0.9119], ["O", 0.3747, 0.8783, 0.9872], ["Si", 0.4118, 0.3906, 0.7189], ["O", 0.0434, 0.1735, 0.7824], ["O", 0.0236, 0.1942, 0.5159], ["O", 0.9776, 0.7389, 0.9501], ["O", 0.3689, 0.1069, 0.6121], ["Ho", 0.2648, 0.4857, 0.6145], ["O", 0.1743, 0.6481, 0.7838], ["O", 0.5207, 0.2093, 0.7987], ["O", 0.8992, 0.7342, 0.8699], ["O", 0.2771, 0.5351, 0.5032], ["O", 0.861, 0.5707, 0.8124], ["O", 0.8762, 0.4521, 0.6826], ["O", 0.2846, 0.2713, 0.4567], ["O", 0.8369, 0.8094, 0.7631], ["O", 0.2934, 0.8065, 0.4533], ["O", 0.7236, 0.9584, 0.6922], ["Ho", 0.141, 0.3404, 0.5005], ["O", 0.2676, 0.0261, 0.7031], ["O", 0.5407, 0.3856, 0.8741], ["O", 0.1063, 0.1362, 0.8788], ["O", 0.3523, 0.4896, 0.9028], ["O", 0.2308, 0.865, 0.6316], ["O", 0.3162, 0.2251, 0.5366], ["O", 0.8126, 0.1798, 0.7735], ["O", 0.7993, 0.7864, 0.569], ["Ho", 0.894, 0.2822, 0.8951], ["O", 0.3322, 0.2425, 0.8879], ["Si", 0.7641, 0.4791, 0.8333], ["Ho", 0.1067, 0.9279, 0.6746], ["Ho", 0.5267, 0.4174, 0.7994], ["Si", 0.6556, 0.7432, 0.5729], ["O", 0.9504, 0.3371, 0.8316], ["O", 0.7712, 0.8453, 0.927], ["Ho", 0.4708, 0.2235, 0.4954], ["Si", 0.0118, 0.0262, 0.8659], ["O", 0.7297, 0.0758, 0.9688], ["O", 0.0812, 0.704, 0.5228], ["O", 0.5249, 0.1959, 0.9568], ["O", 0.9497, 0.6173, 0.7393], ["O", 0.2952, 0.1031, 0.7979], ["O", 0.7378, 0.9558, 0.8174], ["O", 0.367, 0.2519, 0.7367], ["O", 0.9751, 0.9358, 0.4576], ["Ho", 0.4541, 0.9114, 0.6044], ["O", 0.1263, 0.4656, 0.5551], ["Si", 0.6258, 0.8432, 0.9172], ["O", 0.9173, 0.3739, 0.7508], ["O", 0.9301, 0.1637, 0.5885], ["O", 0.6239, 0.1493, 0.4245]]}, "definitions": "The barrier for holes is the channel's valence edge less the insulator's, and that for electrons is the insulator's conduction edge less the channel's. By our own rule, the glass's valence edge passes over one filled level for every 20 anions, which in oxides usually puts it 0.2 to 0.7 eV under the highest, and with nitrogen can put it further. Its conduction edge passes over up to as many empty levels that are spread over fewer than ten atoms.", "run_times": ["r²SCAN and HSE06 on the channel's crystal in our DFT code (8 atoms): 26 s on 16 vCPUs (Intel Xeon).", "melt, quench and vibrations of the glass with PET-MAD, 6 runs (110 atoms): 1,459 to 1,512 s each on 4 vCPUs (AMD EPYC).", "r²SCAN relaxation of the glass in our DFT code, 6 runs (110 atoms): 157 to 407 s each on 16 vCPUs (AMD EPYC, Intel Xeon).", "levels of the glass in our DFT code, once with HSE06 and twice with dielectric-dependent PBE0, 6 runs (110 atoms): 217 to 561 s each on 16 vCPUs (AMD EPYC, Intel Xeon).", "melt and quench of the insulator on the channel with PET-MAD, 10 runs (225 atoms): 557 to 1,465 s each on 16 vCPUs (AMD EPYC, Intel Xeon).", "r²SCAN relaxation of the stack in our DFT code, 10 runs (225 atoms): 136 to 339 s each on 16 vCPUs (AMD EPYC, Intel Xeon)."]}